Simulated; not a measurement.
{"formula": "Sr3ZnPdO6", "space_group": "R-3c", "property": "point defect", "of": {"defect": "interstitial O"}, "method": {"name": "r²SCAN supercell at one k-point, searched from several starting structures in PBEsol, corrected for its size, and set against HSE06's band edges", "program": "VASP 6.6.1, with our DFT code for the band edges and the permittivity, and pydefect 0.10.1 for the correction"}, "notes": ["Charges from +2 to −2 were calculated, in a supercell of 66 atoms whose images lie 9.6 Å apart. There, at one mean-value k-point, away from Γ, VASP relaxed 15 defect structures with PBEsol, and then, with r²SCAN, the best at each charge that the defect held. A relaxation stops, often at its first step in the second functional, once it is predicted to gain under 4 meV more in the first or 8 meV in the second, and that gain is counted. One that runs out of steps may have up to 50 meV left. The size correction (after Kumagai and Oba) uses a static permittivity of 13.1 to 14.1 by axis.", "The remaining notes are on the crystal's structure and ground state.", "The gap of an oxide of Zn, Cd, In or tetravalent Sn in r²SCAN is often half the real one."], "caution": "Some of these results are doubtful; see the notes after them.", "structure": {"cell": {"a": 9.607, "c": 11.12}, "sites": [["Sr", "18e", 0.3658, 0, 0.25], ["Zn", "6a", 0, 0, 0.25], ["Pd", "6b", 0, 0, 0], ["O", "36f", 0.0211, 0.1731, 0.3871]], "relaxed_in": "r²SCAN", "starting_structure": "a guess, made by putting other elements into another crystal's structure, and relaxing or resizing it with learned potentials"}, "values": {"host_band_gap_eV": 3.83, "stable_charges": [1, 0, -1, -2], "transition_levels": [{"charges": "+1/0", "above_valence_band_eV": 0.94, "below_conduction_band_eV": 2.89}, {"charges": "0/-1", "above_valence_band_eV": 2.63, "below_conduction_band_eV": 1.2}, {"charges": "-1/-2", "above_valence_band_eV": 2.72, "below_conduction_band_eV": 1.1}], "formation_energy_with_fermi_level_at_valence_band_top_eV": {"+1": 1.22, "0": 2.16, "-1": 4.78, "-2": 7.51}, "formation_energy_with_fermi_level_in_mid_gap_eV": 2.16, "growth_for_these_energies": {"favours_the_defect": "most", "chemical_potentials_from_elements_at_0_K_eV": {"O": -1.1}, "in_equilibrium_with": ["O₂ gas at 1000 K and 1 bar"]}, "opposite_growth": {"chemical_potentials_from_elements_at_0_K_eV": {"O": -1.25}, "in_equilibrium_with": ["solid SrZnO₂ from the Materials Project", "solid Sr₂PdO₃ from the Materials Project"], "adds_to_formation_energy_eV": 0.15}, "unpaired_electrons": {"+1": 1, "0": 0, "-1": 1, "-2": 0}, "capture_of_a_carrier": {"charge_before": -1, "captures": "hole", "zero_phonon_line_eV": 2.63, "relaxation_energy_eV": 1.78, "mean_phonon_energy_meV": null, "huang_rhys_factor": null, "classical_barrier_to_nonradiative_capture_eV": null, "emission_peak_if_radiative_eV": 0.84, "emission_width_at_300_K_eV": 0.73}}, "ground_state": {"method": "r²SCAN", "program": "our DFT code", "energy_above_hull_meV_per_atom": 0, "magnetic_order": "none"}, "notes_on_the_results": {"notes": ["Aligned by the mean electrostatic potential, HSE06's valence-band top lies 0.95 eV below r²SCAN's, and its conduction-band bottom 0.44 eV above r²SCAN's, whose gap is 2.43 eV with the supercell's settings. Unless it is said below, a deep level stays put while those edges move, so its depth changes by that edge's shift.", "At a charge of −2, it has 1 Zn at 1.88 Å and 3 Sr at 2.24 to 2.58 Å. At a charge of −1, with one unpaired electron and 89% of the atoms' spin on two O, it has 1 Zn at 1.89 Å, 1 O at 2.15 Å and 3 Sr at 2.36 to 2.56 Å. At a charge of 0, it has 1 O at 1.47 Å. At a charge of +1, with one unpaired electron and 57% of the atoms' spin on two O, it has 1 O at 1.45 Å.", "From its element at 0 K, whatever else that would form, it costs 1.10 eV less.", "At a charge of −1 the defect can capture a hole from the valence-band top, which frees 2.63 eV. The atoms then rearrange, by 17.7 amu^½ Å in mass-weighted distance, and give 1.78 eV to phonons, so the emission peaks at 0.84 eV. Of that relaxation, 0.23 eV is the correction for the cell's size, mostly for the ions' polarisation beyond it. The motion and its forces are only those within the cell. An atom moves by 1.5 Å or more, so that distance is too long if a like site lies nearer. By the forces that set off that motion, the phonons' mean energy is 20 meV, and so the Huang–Rhys factor is 88. That makes the band 0.45 eV wide at half its height in the cold, and 0.73 eV at 300 K. The two states' parabolas cross 0.10 eV up, which is the classical barrier to capture without light. Any error in HSE06's gap passes into these energies. One pair of parabolas doesn't describe so long a move, so the phonons' energy, the Huang–Rhys factor and the barrier can't be trusted. The hole is taken from its band's edge, though by this method it first traps itself in this crystal, by perhaps 0.23 eV, which would lower the zero-phonon line by as much. In our tests in GaN, this method's emission peaks were 0.15 to 0.9 eV too low.", "With the Fermi level at the valence-band top, the formation energy is 2.64 eV at a charge of +2. By these runs that charge is never stable, and in a larger cell the defect may not keep it.", "O₂ is taken as no richer than at 1000 K and 1 bar, and all else is at 0 K. With the Fermi level less than 0.07 eV below the conduction-band bottom its energy is below zero, so it would form until it had pushed the Fermi level back.", "The level (+1/0) lies inside r²SCAN's own valence band, and would leave the gap if it moved with that edge to HSE06's. The charge −1 is stable by only 0.05 eV, which is within this method's error, so it may not be stable at all. Each charge's spin was chosen at a k-point that splits degenerate levels, and in PBEsol unless another came close there, so a higher one may be the true one. Only its likeliest places were calculated, so a lower one may have been missed. Only the nearest neighbours are listed, so longer bonds may be left out. In such a compound of Pd, HSE06's gap may be too wide as well as too narrow, and the levels' depths err with it. The edges' error also passes into the formation energies of charged states, and of those with a shallow or localised carrier."], "on_the_method": {"known_error": "This sort of defect wasn't checked systematically, but donors' levels deeper than 0.1 eV were 0.4 eV from measured ones on average, and anion vacancies' 0.6 eV; formation energies were 0.5 eV off for Schottky and Frenkel pairs, nearly all in halides, and a like calculation of neutral oxygen vacancies was 0.8 eV off."}}, "run_times": {"this_property": ["Our DFT code, r²SCAN single point (22 atoms, 32 k-points): 18 s on 4 vCPUs (Intel Xeon).", "Our DFT code, HSE06 single point with band energies (22 atoms, 32 k-points, bands at 1 k-point): 82 s on 16 vCPUs (Intel Xeon).", "Our DFT code, r²SCAN single point with band energies (22 atoms, 80 k-points, bands at 4 k-points): 24 s on 4 vCPUs (Intel Xeon).", "Our DFT code, r²SCAN DFPT Γ-point phonons, permittivity and Born charges with their ground state (22 atoms, 54 k-points, further k-points of its own for the field's response): 45 s on 16 vCPUs (AMD EPYC).", "pydefect, finite-size charge corrections, 15 runs: 2 to 4 s each on 4 vCPUs, summing to 45 s.", "Its runs, timed or not, include those on the perfect crystal, and any on an element, but not those behind its hull of competing phases."]}}